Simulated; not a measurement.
{"material": "amorphous Sb₃₀Si₁₀Se₆₀", "family": "selector and phase-change alloys", "design": {"base": "Se", "second": "Si", "second_percent": 10, "third": "Sb", "third_percent": 30, "fourth": null, "fourth_percent": 0}, "nominal_atomic_percent": {"Sb": 30.0, "Se": 60.0, "Si": 10.0}, "method": "One cell of this glass, which learned potentials quenched from the melt and DFT then relaxed. One cell's values scatter about the glass's. The melts were cooled under a load, which was chosen to bring six trial glasses near their measured densities. So fast a quench leaves more disorder than a real glass has, and the composition may really crystallise or unmix. VASP then calculated the cells in r²SCAN+rVV10 at one k-point, without spin. A cell counts as relaxed if no force is over 0.15 eV/Å. A learned potential proposes how the ions follow a strain or a field, and directions in which it slides are pinned. That can leave one cell's modulus a fifth too high. The moduli are Voigt's averages, an upper bound. Neighbours are counted within 0.4 Å of the sum of their covalent radii but not across four-membered rings, and their means are over the atoms. The mean bond length averages each kind of bond's median. The formation energy is from the elements' crystals and molecules, whose runs had their own cutoff and k-meshes, with no correction. The electrons' responses are plain r²SCAN's. The spectrum is of independent electrons on a finer mesh, with the empty bands raised by HSE06's shift. Tauc's line is fitted where α is 100,000 to 400,000 per cm. The index is at 1550 nm, from that spectrum alone. The index leaves out the defects' absorption, below the Tauc gap or under 0.25 eV in r²SCAN. A nearly gapless cell's index can be a fifth from the others'.", "check_against_measurements": {"summary": "Against measurements on chalcogenide films and glasses, this method's mean error, and its root-mean-square error in a change, were: density 3% low and 4% (32 cases, and 1 with no value); Young's modulus 14% low and 20% (32 cases); index 7% high and 11% (18 cases); dielectric constant κ 4% high and 24% (8 cases, and 2 with no value); Tauc gap 22% low and 29% (27 cases). Over amorphous materials of all sorts, they were 1% high and 2% for 50 bond lengths, and 1% high and 13% for 53 coordination numbers. Between like materials the Tauc gap did no better than predicting no change. There were too few cases to judge dielectric constant κ. No formation energy or thermal conductivity was compared.", "properties": {"density": {"bar": "met", "least_change_taken_as_resolved": "10%"}, "Young's modulus": {"bar": "missed, with an error in a change of 20%, against a bar of 13% and 44% for predicting no change", "least_change_taken_as_resolved": "22%"}, "refractive index": {"bar": "missed, with an error in a change of 11%, against a bar of 3.5% and 22% for predicting no change", "least_change_taken_as_resolved": "13%"}, "mean bond length": {"bar": "missed, with an error in a change of 2.7% among films, against a bar of 2% and 22% for predicting no change", "least_change_taken_as_resolved": "4%"}, "mean coordination number": {"bar": "missed, with an error in a change of 13% (15% among films), against a bar of 10% and 69% for predicting no change", "least_change_taken_as_resolved": "17%"}}, "failed": {"Tauc gap, between like materials": "an error in a change of 29%, against a bar of 9% and 24% for predicting no change"}}, "atoms_in_the_cell": {"Sb": 30, "Se": 60, "Si": 10}, "density_g_per_cm3": 4.608, "youngs_modulus_gpa": 15.405, "mean_coordination": 2.6, "mean_bond_length_angstrom": 2.546, "formation_energy_ev_per_atom": -0.255, "static_dielectric_constant": 17.032, "refractive_index": 2.895, "tauc_gap_ev": 1.563, "bulk_modulus_gpa": 12.607, "shear_modulus_gpa": 5.942, "electronic_dielectric_constant": 7.984, "hse06_gap_between_levels_at_gamma_ev": 1.423, "failures": [], "structure_from_the_learned_potential": {"cubic_cell_side_angstrom": 14.545, "positions_angstrom": {"Sb": [[13.996, 6.105, 4.097], [4.938, 0.749, 0.16], [8.454, 10.386, 4.095], [9.629, 10.681, 1.197], [9.254, 7.155, 8.582], [7.775, 5.478, 4.27], [13.0, 4.736, 12.177], [6.167, 9.603, 8.371], [7.636, 14.29, 4.912], [4.916, 6.3, 1.588], [13.67, 0.942, 3.226], [8.9, 13.518, 1.35], [4.838, 7.822, 5.0], [5.776, 13.736, 8.129], [1.287, 6.98, 13.291], [1.93, 13.707, 5.553], [2.309, 3.907, 0.26], [12.444, 10.484, 4.374], [7.687, 4.293, 0.864], [10.329, 0.037, 8.082], [10.262, 7.482, 13.318], [2.454, 10.318, 6.731], [12.808, 3.91, 8.528], [10.632, 13.677, 12.745], [6.724, 6.242, 11.895], [13.142, 8.615, 0.811], [10.403, 2.28, 2.25], [7.973, 2.721, 13.027], [3.969, 11.488, 2.224], [12.087, 6.933, 6.091]], "Se": [[10.281, 3.946, 0.238], [11.53, 6.982, 9.823], [14.049, 5.39, 14.493], [4.986, 5.274, 4.024], [10.835, 8.466, 4.378], [3.044, 5.187, 12.645], [7.179, 0.778, 9.733], [4.641, 3.086, 1.365], [13.828, 3.643, 6.072], [13.013, 10.275, 10.476], [5.304, 2.634, 12.412], [13.574, 8.864, 7.203], [7.809, 7.074, 14.159], [2.971, 2.919, 6.123], [3.856, 14.195, 2.612], [10.96, 7.36, 1.296], [2.451, 0.598, 13.94], [2.604, 11.603, 11.585], [7.184, 7.484, 6.019], [10.864, 1.55, 11.672], [7.828, 1.849, 2.143], [14.392, 6.648, 11.111], [1.552, 6.477, 5.623], [5.409, 4.041, 8.952], [7.893, 8.167, 10.625], [4.279, 8.828, 12.858], [1.7, 11.353, 4.391], [10.245, 10.066, 13.236], [5.387, 0.548, 5.946], [0.09, 13.606, 1.69], [14.52, 2.553, 11.889], [10.638, 4.764, 4.435], [10.255, 12.192, 4.384], [12.066, 12.626, 7.649], [1.414, 2.214, 2.866], [9.953, 12.577, 10.416], [14.43, 8.548, 3.099], [13.625, 13.529, 11.225], [8.145, 12.885, 7.152], [13.965, 14.31, 5.481], [10.667, 1.185, 5.57], [7.583, 3.466, 5.867], [2.337, 6.157, 1.686], [8.126, 13.677, 13.39], [3.411, 1.206, 9.517], [12.214, 10.993, 1.72], [11.24, 0.107, 0.989], [9.964, 9.634, 8.069], [10.233, 3.82, 8.161], [13.11, 1.322, 8.645], [5.247, 11.95, 14.44], [1.747, 12.518, 7.894], [4.977, 10.887, 6.31], [8.564, 4.556, 11.283], [5.454, 8.703, 2.617], [6.079, 11.308, 10.405], [1.907, 10.793, 0.671], [6.687, 12.26, 3.449], [3.896, 8.62, 9.26], [1.693, 4.636, 8.899]], "Si": [[12.98, 1.175, 10.932], [1.916, 0.365, 1.604], [3.377, 3.191, 8.352], [5.426, 2.11, 10.194], [3.449, 10.859, 13.587], [1.349, 4.46, 6.645], [9.872, 3.289, 5.967], [4.222, 10.111, 10.951], [12.018, 9.003, 8.849], [12.15, 12.291, 9.892]]}}, "structure_relaxed_by_dft": {"cubic_cell_side_angstrom": 14.62, "positions_angstrom": {"Sb": [[14.164, 6.003, 3.98], [4.931, 0.89, 14.535], [8.67, 10.783, 4.204], [9.387, 10.58, 1.358], [9.642, 7.16, 7.887], [7.546, 5.681, 4.373], [12.785, 4.54, 11.8], [6.525, 9.504, 8.79], [7.845, 14.321, 5.095], [4.999, 6.6, 1.615], [13.949, 1.173, 3.77], [8.929, 13.464, 1.516], [4.762, 8.336, 4.999], [5.817, 13.735, 8.315], [0.996, 7.054, 13.253], [2.352, 13.623, 5.699], [2.135, 4.3, 0.274], [12.781, 10.087, 4.44], [7.328, 4.061, 1.081], [10.286, 0.148, 8.264], [10.371, 7.086, 13.239], [2.326, 10.274, 6.8], [12.656, 4.29, 8.823], [10.722, 13.548, 12.843], [6.691, 6.271, 11.947], [12.869, 8.957, 0.388], [10.756, 2.329, 1.974], [8.205, 2.683, 13.337], [3.862, 11.661, 2.387], [12.01, 6.693, 5.849]], "Se": [[10.359, 3.83, 14.513], [11.561, 7.194, 9.636], [14.293, 5.272, 0.044], [4.973, 5.377, 3.924], [10.842, 8.365, 4.231], [2.875, 5.348, 12.629], [7.012, 0.631, 10.152], [4.921, 2.999, 1.483], [13.91, 3.576, 5.649], [13.369, 10.435, 10.011], [5.122, 2.753, 12.552], [13.653, 8.729, 6.903], [7.853, 7.39, 13.965], [3.082, 2.836, 6.105], [3.816, 14.352, 2.721], [11.254, 7.058, 1.069], [2.355, 0.726, 14.128], [2.926, 11.796, 11.75], [7.041, 7.703, 6.069], [10.817, 1.311, 11.651], [8.212, 1.996, 2.445], [14.274, 6.572, 11.082], [1.56, 6.328, 5.581], [5.252, 3.909, 9.124], [8.019, 7.768, 10.187], [4.205, 8.865, 13.097], [1.45, 11.382, 4.567], [11.22, 9.523, 13.004], [5.518, 0.611, 6.307], [0.069, 13.816, 2.061], [14.426, 2.491, 11.962], [10.637, 4.693, 4.48], [10.202, 12.875, 4.351], [12.059, 12.971, 7.577], [1.411, 2.434, 2.818], [10.099, 12.43, 10.482], [14.512, 8.601, 3.177], [13.753, 13.623, 11.072], [8.226, 12.957, 7.36], [0.047, 0.07, 5.974], [10.519, 1.334, 5.822], [7.472, 3.674, 5.999], [2.421, 6.579, 1.656], [8.26, 13.59, 13.482], [3.272, 1.071, 9.602], [11.944, 10.993, 1.811], [11.297, 14.553, 1.037], [10.131, 9.824, 7.773], [10.039, 4.105, 8.369], [12.926, 1.642, 8.641], [5.33, 11.939, 0.178], [2.051, 12.486, 8.084], [4.851, 10.733, 6.145], [8.438, 4.436, 11.427], [5.703, 8.935, 2.627], [6.427, 11.144, 10.831], [1.896, 10.991, 0.726], [6.638, 12.416, 3.664], [4.112, 8.713, 9.46], [1.478, 4.397, 8.764]], "Si": [[12.959, 1.15, 10.875], [1.879, 0.452, 1.727], [3.271, 3.031, 8.376], [5.238, 1.999, 10.403], [3.541, 10.964, 13.814], [1.29, 4.242, 6.462], [9.753, 3.469, 6.158], [4.419, 10.148, 11.209], [12.147, 9.164, 8.562], [12.258, 12.405, 9.768]]}}, "run_times": ["melt and quench on a learned NEP in LAMMPS, and an anneal on PET-MAD-S 1.6, 6 runs (100 atoms): 1,024 to 1,737 s each on 4 vCPUs (AMD EPYC).", "r²SCAN+rVV10 relaxation in VASP, 6 runs (100 atoms): 1,079 to 2,286 s each on 16 vCPUs (AMD EPYC, Intel Xeon).", "r²SCAN response to a field in VASP, 4 runs (100 atoms): 1,069 to 3,049 s each on 16 vCPUs (AMD EPYC, Intel Xeon).", "r²SCAN+rVV10 force constants in VASP, with no result: 327 s on 16 vCPUs (AMD EPYC).", "r²SCAN+rVV10 elastic constants in VASP, 6 runs (100 atoms): 741 to 1,236 s each on 16 vCPUs (AMD EPYC, Intel Xeon).", "HSE06 levels in VASP, 4 runs (100 atoms): 178 to 318 s each on 16 vCPUs (AMD EPYC, Intel Xeon).", "r²SCAN optical spectrum in VASP, 4 runs (100 atoms): 430 to 716 s each on 16 vCPUs (AMD EPYC).", "r²SCAN+rVV10 force constants in VASP, 3 runs (100 atoms): 452 to 773 s each on 16 vCPUs (AMD EPYC, Intel Xeon)."]}